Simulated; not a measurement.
{"formula": "LaYPtGa", "space_group": "Amm2", "property": "plasma frequency and Fermi velocity", "method": {"name": "r²SCAN", "program": "The DFT code and BoltzTraP2 26.3.1", "known_error": "In our tests on 28 metals, its plasma frequencies missed the measured ones by 13% in the median and were mostly too high, most of all in the magnets Fe and FeSn, at 1.7 and 2.6 times the measured."}, "notes": ["BoltzTraP2 interpolated the bands from 342 irreducible k-points. The sums over the Fermi surface are at 300 K, without spin–orbit coupling. The plasma frequency is Drude's, unscreened. All electrons are taken to have one mean free path λ, which isn't calculated. Correlations that make electrons heavier are left out."], "values": {"plasma_frequency_eV": 3.03, "rms_fermi_velocity_1e5_m_per_s": 3.75, "resistivity_times_mean_free_path_1e-16_ohm_m2": 21.2, "lowest_plasma_frequency_eV": 2.28, "highest_plasma_frequency_eV": 3.75, "resistivity_times_mean_free_path_along_best_axis_1e-16_ohm_m2": 14.9, "resistivity_times_mean_free_path_along_worst_axis_1e-16_ohm_m2": 32.0}, "structure": {"cell": {"a": 4.454, "b": 4.314, "c": 10.368}, "sites": [["La", "2a", 0, 0, 0], ["Y", "2b", 0.5, 0, 0.2825], ["Pt", "2a", 0, 0, 0.7208], ["Ga", "2b", 0.5, 0, 0.5811]], "relaxed_in": "r²SCAN", "starting_structure": "a calculated one from the Alexandria database"}, "ground_state": {"method": "r²SCAN", "program": "dft", "energy_above_hull_meV_per_atom": 74, "magnetic_order": "none"}, "notes_on_the_results": {"notes": ["The plasma frequency is 3.75 eV along b, 2.87 along a and 2.28 along c, with a root mean square of 3.03. On their own k-mesh, these sums have 0.62 states per eV and atom at the Fermi level.", "The resistivity times λ is 14.9 × 10⁻¹⁶ Ω m² along b, 23.1 along a and 32.0 along c, with a harmonic mean of 21.2."]}, "run_times": {"this_property": ["r²SCAN single point with band energies, 3 runs (4 atoms, 480 k-points): from 19 s (bands at 150 k-points) to 24 s (bands at 320 k-points) on 4 vCPUs (AMD EPYC), summing to 64 s.", "BoltzTraP2, band interpolation and Boltzmann transport, 2 runs (4 atoms, 4 bands): 4 s (150 irreducible k-points) and 4 s (342 irreducible k-points) on 4 vCPUs (AMD EPYC).", "Together these used 4.8 vCPU-minutes."]}}